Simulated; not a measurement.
{"formula": "Mn(CO3)(O2)", "space_group": "P1", "property": "band gap and magnetic moments under pressure", "method": {"name": "r²SCAN+U+rVV10 (U = 1.7 eV on Mn), from cells of slightly less and more volume with the shape and atoms relaxed, at 0 K", "program": "dft", "known_error": "In our tests of r²SCAN on nine mostly stiff crystals without moments, the gap's dE/d ln V was on average 1.0 eV from the measured one and its dE/dP 7 meV per GPa, though a soft crystal's error per GPa can be many times that, and those tests say nothing of a magnet's slopes."}, "notes": ["Its molecules, chains or layers are only weakly bound to one another, so the modulus, and any slope per GPa, is rough.", "The remaining notes are on the crystal's structure and ground state.", "In our tests on oxides, the gap in r²SCAN with a U missed measured ones by 0.5 eV on average, and was about as often too wide as too narrow.", "r²SCAN+U+rVV10 can choose the wrong magnetic order, or give one to a crystal that really has none."], "caution": "Some of these results are doubtful; see the notes after them.", "values": {"gap_slope_with_pressure_meV_per_GPa": -44.8, "gap_slope_with_log_volume_eV": 0.92, "least_direct_gap_slope_with_log_volume_eV": null, "log_moment_slope_with_log_volume": 0.2, "hydrostatic_bulk_modulus_GPa": 20.5}, "structure": {"cell": {"a": 3.33, "b": 4.645, "c": 5.649, "alpha": 79.46, "beta": 98.73, "gamma": 92.14}, "sites": [["Mn", "1a", 0, 0, 0], ["C", "1a", 0.5703, 0.5589, 0.9244], ["O", "1a", 0.1242, 0.0443, 0.3727], ["O", "1a", 0.0043, 0.2453, 0.4553], ["O", "1a", 0.4701, 0.6811, 0.0958], ["O", "1a", 0.4979, 0.2808, 0.928], ["O", "1a", 0.7647, 0.7059, 0.7669]], "relaxed_in": "r²SCAN+U+rVV10 (U = 1.7 eV on Mn)", "starting_structure": "a calculated one from the Alexandria database"}, "ground_state": {"method": "r²SCAN+U+rVV10", "program": "dft", "energy_above_hull_meV_per_atom": 194, "band_gap_eV": 1.05, "magnetic_order": "ferrimagnetic"}, "notes_on_the_results": {"notes": ["With 2% less and more volume (steps of 0.02 in ln V), and the shape and atoms relaxed, in the same magnetic order, the pressure changes by +0.44 and −0.38 GPa, which is a bulk modulus of 20.5 GPa. Each 1% of volume changes a by 0.07%, b by 0.06% and c by 0.87%, and the angles too.", "The r²SCAN+U+rVV10 gap changes by −20 meV when squeezed and by +16 meV when stretched, so dE/d ln V is 0.92 eV and dE/dP is −44.8 meV per GPa.", "The least direct gap changes by −26 meV when squeezed and by +17 meV when stretched. Those make no single slope. The squeezed side alone gives a dE/d ln V of 1.28 eV and the stretched side 0.85, and neither counts as a result.", "The integral of the spin density's size, which is 0.94 μB per atom, changes by −0.42% when squeezed and by +0.39% when stretched, so d ln m/d ln V is 0.20. The net moment doesn't change.", "A slope of under 1 eV in the volume is within the method's error, so even its sign is unsure.", "The remaining notes are on the crystal's structure and ground state.", "The crystal's relaxation moved far from the starting structure.", "The crystal holds O₂ or O₃ units that are hardly reduced. They gain from oxygen's fitted energy without having reacted, so it looks more stable than it is."]}, "run_times": {"this_property": ["r²SCAN+U+rVV10 relaxation in a fixed cell, 9 runs (7 atoms, 480 k-points, spin-polarised): from 14 s (1 step) to 3.7 min (7 steps) on 16 vCPUs (Intel Xeon), summing to 13 min.", "r²SCAN+U+rVV10 single point with band energies, 3 runs (7 atoms, 480 k-points, spin-polarised): from 61 s to 89 s (both of those: bands at 171 k-points) on 4 vCPUs (Intel Xeon), summing to 3.6 min.", "Together these used 3.7 vCPU-hours."]}}